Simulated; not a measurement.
{"formula": "CdGaSbSe", "space_group": "R3m", "property": "band gap under pressure", "method": {"name": "r²SCAN+rVV10, from cells of slightly less and more volume with the shape and atoms relaxed, at 0 K", "program": "dft", "known_error": "In our tests of r²SCAN on nine mostly stiff crystals without moments, the gap's dE/d ln V was on average 1.0 eV from the measured one and its dE/dP 7 meV per GPa, though a soft crystal's error per GPa can be many times that."}, "notes": ["The slopes leave out spin–orbit coupling, which can change them.", "The remaining notes are on the crystal's structure and ground state.", "Without spin–orbit coupling, a narrow gap in r²SCAN+rVV10 of a compound of Sb, Te, Hg or Tl can be too wide as well as too narrow.", "With spin–orbit coupling a gap in r²SCAN+rVV10 is usually too narrow, so it needn't be nearer the real one than the gap without."], "values": {"gap_slope_with_pressure_meV_per_GPa": 78.3, "gap_slope_with_log_volume_eV": -4.26, "least_direct_gap_slope_with_log_volume_eV": -4.26, "hydrostatic_bulk_modulus_GPa": 54.4}, "structure": {"cell": {"a": 4.305, "c": 21.238}, "sites": [["Cd", "3a", 0, 0, 0], ["Ga", "3a", 0, 0, 0.4956], ["Sb", "3a", 0, 0, 0.8692], ["Se", "3a", 0, 0, 0.3799]], "relaxed_in": "r²SCAN+rVV10", "starting_structure": "a guess, made by putting other elements into a structure that a learned potential had relaxed, and scaling its cell"}, "ground_state": {"method": "r²SCAN+rVV10", "program": "dft", "energy_above_hull_meV_per_atom": 13, "band_gap_eV": 0.61, "band_gap_with_spin_orbit_eV": 0.41, "magnetic_order": "none"}, "notes_on_the_results": {"notes": ["With 2% less and more volume (steps of 0.02 in ln V), and the shape and atoms relaxed, the pressure changes by +1.14 and −1.04 GPa, which is a bulk modulus of 54.4 GPa. Each 1% of volume changes a by 0.35% and c by 0.30%.", "The r²SCAN+rVV10 gap changes by +83 meV when squeezed and by −87 meV when stretched, so dE/d ln V is −4.26 eV and dE/dP is 78.3 meV per GPa.", "The gap stays direct, so the least direct gap has nearly the same slope."]}, "run_times": {"this_property": ["r²SCAN+rVV10 relaxation in a fixed cell, 5 runs (4 atoms, 392 k-points): from 13 s (1 step) to 24 s (4 steps) on 4 vCPUs (AMD EPYC), summing to 92 s.", "r²SCAN+rVV10 single point with band energies, 3 runs (4 atoms, bands at 39 k-points): from 10 s (242 k-points) to 11 s (196 k-points) on 4 vCPUs (AMD EPYC), summing to 31 s.", "Together these used 8.2 vCPU-minutes."]}}